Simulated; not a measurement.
{"formula": "Hf5NiSn3", "space_group": "P6_3/mcm", "property": "Mössbauer parameters", "of": {"nucleus": "119Sn"}, "method": {"name": "r²SCAN", "program": "dft", "known_error": "In our tests its isomer shifts missed 27 measured ones by 0.12 mm/s on average, and its splittings were typically a quarter off, and too large for tin(II)."}, "notes": ["The parameters are for atoms at rest. Velocities are for the γ ray of 23.87 keV. The splitting has the sign of eQVzz, for the excited level's tabulated quadrupole moment Q of −132 mb (Stone, IAEA, INDC(NDS)-0833, 2021).", "The isomer shift is against CaSnO₃ or SnO₂, from the density at the nucleus by a straight line that is fitted to the measured shifts of 27 sites. How well it ranks similar crystals hasn't been tested.", "Spin–orbit coupling is left out, which can move the gradients at and beside Hf and Sn. In our tests it moved some heavy elements' by next to nothing, and Bi's in Bi₂Se₃ by over half."], "structure": {"cell": {"a": 8.541, "c": 5.779}, "sites": [["Hf", "4d", "1/3", "2/3", 0], ["Hf", "6g", 0.252, 0, 0.25], ["Ni", "2b", 0, 0, 0], ["Sn", "6g", 0.6068, 0, 0.25]], "relaxed_in": "r²SCAN", "starting_structure": "a calculated one from the Materials Project"}, "values": {"sites": {"Sn": {"isomer_shift_mm_per_s": 1.63, "quadrupole_splitting_mm_per_s": -0.86, "Vzz_1e21_V_per_m2": 9.47, "asymmetry": 0.79, "Vzz_axis": "along c"}}}, "ground_state": {"method": "r²SCAN", "program": "dft", "energy_above_hull_meV_per_atom": 42, "magnetic_order": "none"}, "notes_on_the_results": {"notes": ["By Löwdin's projections, Sn's valence shell holds 1.28 s and 3.13 p electrons, of which the p orbital along the axis of Vzz holds 0.97 electrons, and the two across it 1.08 each on average. These counts move charge from anions to cations, so they compare only between sites with like neighbours, and to about 0.03 electron. In our tests an imbalance of under 0.2 electron followed the gradient poorly. In a few test crystals an s electron was worth about +3.6 mm/s of shift, and a p electron −0.4."]}, "run_times": {"this_property": ["r²SCAN single point with electric field gradients, 2 runs (18 atoms): 22 s (324 k-points) and 36 s (704 k-points) on 16 vCPUs (AMD EPYC).", "r²SCAN single point (18 atoms, 324 k-points): 33 s on 16 vCPUs (AMD EPYC).", "Together these used 24 vCPU-minutes."]}}